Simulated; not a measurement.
{"formula": "Hf2Ir3Sn2", "space_group": "R3m", "property": "magnetic ground state among collinear orders", "method": {"name": "r²SCAN", "program": "dft", "known_error": "On metals with no moment on V to Ni or in an f shell in our tests, it told rightly whether a magnet has a net moment or is an antiferromagnet in 4 of 7, gave moments to 7 of 18 that have no magnetic order, and made weak magnets' moments several times too large. Its competing phases and elements may have used one too. Put on one zero, their energies agreed within 0.13 meV per atom in nine of ten, but about one magnetic run in fifty ended in another state."}, "notes": ["The moments are spins alone, and a site's is that within a sphere whose radius is about 0.4 of its atom's shortest bond.", "A label such as Ir1 counts that element's sites, in the structure's order.", "The values with spin–orbit coupling rest on a further run, with no atom moved and the spins started along c. All the others leave it out.", "The polarisation is averaged over about 0.1 eV.", "The magnetic orders were compared without spin–orbit coupling, which is strong on Ir, and can change which is lowest."], "caution": "Some of these results are doubtful; see the notes after them.", "structure": {"cell": {"a": 4.527, "c": 22.179}, "sites": [["Hf", "3a", 0, 0, 0], ["Hf", "3a", 0, 0, 0.4935], ["Ir", "3a", 0, 0, 0.1225], ["Ir", "3a", 0, 0, 0.6214], ["Ir", "3a", 0, 0, 0.8727], ["Sn", "3a", 0, 0, 0.2513], ["Sn", "3a", 0, 0, 0.744]], "relaxed_in": "r²SCAN", "starting_structure": "a calculated one, made by putting other elements into a structure from the Materials Project or the Crystallography Open Database and relaxing it with the learned potential PET-OMat"}, "values": {"magnetic_order": "ferromagnetic", "kind_of_order_is_decided_in_this_method": true, "net_moment_μB_per_formula_unit": 0.97, "magnetisation_T": 0.086, "site_moments_μB": {"Ir1": 0.18, "Ir2": 0.19, "Ir3": 0.44, "Sn2": 0.03}, "spin_polarisation_at_fermi_level_percent": 76, "with_spin_orbit": {"sizes_of_spin_moments_μB": {"Ir": {"from": 0.15, "to": 0.38}}, "net_spin_moment_μB_per_formula_unit": 0.83}, "without_it_on_the_same_k_points": {"sizes_of_spin_moments_μB": {"Ir": {"from": 0.18, "to": 0.44}}, "net_spin_moment_μB_per_formula_unit": 0.97}, "list_of_orders": [{"order": "parallel spins", "energy_meV_per_magnetic_atom": 0}, {"order": "another order (0.3 μB on only 1/3 of the Ir)", "energy_meV_per_magnetic_atom": 9.7}, {"order": "spins opposed in 2/3 of the Ir3–Ir3 pairs at 4.53 Å (0.2 μB on only 1/3 of the Ir)", "energy_meV_per_magnetic_atom": 18.4}]}, "ground_state": {"method": "r²SCAN", "program": "dft", "energy_above_hull_meV_per_atom": 77}, "notes_on_the_results": {"notes": ["By their coarse meshes of k-points, the list's energies can be several meV off.", "DFT often gives a metal weak moments that the real one lacks, so this one's may not be real.", "This is the lowest state found from 17 collinear starts. The list's distances and energies, per magnetic atom, are from rougher runs with fewer k-points, on the structure relaxed from parallel spins. With the two compared states relaxed and with the full k-points, the best other state (spins opposed in none of the Ir3–Ir3 pairs at 4.53 Å and all of Ir2–Ir3 at 5.57 Å) lies 8.2 meV per magnetic atom higher. The list leaves out the state without moments, which lies at +19.8. The atoms that count as magnetic here are 1/3 of the Ir.", "The minority spin has a gap of 0.59 eV, with the Fermi level within 0.05 eV of its upper edge."]}}